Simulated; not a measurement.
{"formula": "DyMg2", "space_group": "P6_3/mmc", "property": "optical response and colour of a metal", "method": {"name": "r²SCAN", "program": "our DFT code", "known_error": "In our tests on 21 metals, its reflectance near 633 nm missed the measured one by 4 percentage points in the median, but by 19 to 28 in copper, TiN and AuAl₂, and in an earlier test by 38 in VN."}, "notes": ["The spectrum is that of independent particles, without local fields or spin–orbit coupling. The free electrons' damping isn't calculated, but taken as 0.1 eV. The transitions between bands are smeared by 0.1 eV, and their lifetimes, which would smooth peaks and dips, are left out.", "A reflectance is a flat surface's at normal incidence, and the colour is that of its mirror reflection in daylight. They and ε are means over polarisations. The film is free-standing and has that mean ε, and the sunlight is AM1.5G. The sphere is far smaller than the wavelength, and a value for a range is a mean over photon energy. The dip is the lowest clear local minimum from 390 to 750 nm, and its place is only rough.", "The 4f electrons of Dy are held in the core, so every transition from or to them is missing.", "The lowest plasmon is taken as the first energy at which ε₁ rises through zero with an ε₂ under 2, or under 5 if that zero is sharp. The strongest peak of energy loss can lie far higher. Over 8 eV ε₁ often grazes zero, so the plasmon can be many eV wide, and another zero could have counted. Its energy hasn't been tested against measurement.", "The remaining notes are on the crystal's structure and ground state.", "Dy is calculated as trivalent, with its 4f electrons held in the core, so their moment and levels are left out. Its PAW file is pslibrary's, regenerated with an added f projector that was set by agreement with VASP."], "values": {"unscreened_plasma_energy_of_free_electrons_eV": 3.28, "least_unscreened_plasma_energy_over_polarisations_eV": 3.09, "polarisation_of_plasmon_and_onset": "none, as they are those of the mean ε", "lowest_plasmon_eV": 11.47, "interband_onset_eV": null, "reflectance_percent": {"450 nm": 54, "550 nm": 47, "633 nm": 52, "650 nm": 54}, "permittivity_at_633_nm": {"ε1": -3.8, "ε2": 9.9}, "dip_in_reflectance": {"wavelength_nm": 550, "reflectance_percent": 47}, "interband_ε2": {"0.5 eV": 109, "0.75 eV": 59, "1 eV": 34, "1.25 eV": 19, "1.5 eV": 11, "2 eV": 9.9, "3 eV": 10, "5 eV": 5.4}, "plasmonic_quality_−ε1/ε2_at_633_nm": 0.38, "colour_CIELAB": {"L*": 75, "a*": 4, "b*": -6, "C*": 7}, "sunlight_absorbed_by_an_opaque_piece_percent": 34, "daylight_through_a_10_nm_film_percent": 36, "width_of_hyperbolic_range_eV": 0.0, "absorption_of_a_small_sphere_in_water_um2_per_um3": {"400 to 700 nm": 22, "700 to 1350 nm": 5.9}, "mean_interband_ε2_from_800_to_2500_nm": 41}, "structure": {"cell": {"a": 6.037, "c": 9.792}, "sites": [["Dy", "4f", "1/3", "2/3", 0.0649], ["Mg", "2a", 0, 0, 0], ["Mg", "6h", 0.8291, 0.6582, 0.25]], "relaxed_in": "r²SCAN", "starting_structure": "a measured one from the Crystallography Open Database"}, "ground_state": {"method": "r²SCAN", "program": "our DFT code", "energy_above_hull_meV_per_atom": 0, "magnetic_order_without_4f_moments": "none"}, "notes_on_the_results": {"notes": ["The free electrons' plasma energy is 3.28 eV (3.4 across c and 3.1 along c). With the transitions between bands, the lowest plasmon lies at 11.47 eV, where the mean ε₁ rises through zero and ε₂, with the free electrons' part, is 0.18.", "Up to 8 eV, the mean ε₂ of the transitions between bands has a local peak of 13 at 2.5 eV. It is already over 1 at 0.3 eV, the lowest energy that is looked at, so no onset is given. A clear window, in which it stays under 1 just above the plasmon, is looked for only where the plasmon lies under 5 eV.", "At 633 nm, depending on the polarisation, it reflects 51% across c and 53% along c, a contrast of 2 points.", "The absorption of a small sphere of it in water has no strong, clear peak between 0.5 and 5 eV, but rises to 98 μm² per μm³ by 5 eV. The sphere's plasmon needs ε₁ near −3.5 and a small ε₂."]}, "run_times": {"this_property": ["Our DFT code, r²SCAN single point with independent-particle optics (12 atoms, 245 k-points, 106 empty bands): 18 min on 4 vCPUs (AMD EPYC)."]}}